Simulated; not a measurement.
{"formula": "BaCaAuBi", "space_group": "F-43m", "property": "orbital make-up of the electronic states", "method": {"name": "r²SCAN+rVV10, with Löwdin's projections of the states", "program": "our DFT code", "known_error": "In our tests on 61 crystals, our DFT code and VASP agreed within 0.05 eV on a centre and 1 point on a share nine times in ten, but another choice of orbitals often changes a share by 10 to 60% of itself, and typically moves a centre by 0.1 eV, or by 0.3 for an early metal's d and 0.7 for a metal's p."}, "notes": ["Our DFT code projects the states on free atoms' orbitals, made orthogonal by Löwdin's method, and our own script averages over energy, so counts and shares are approximate.", "A shell's centre is the mean energy of the middle 80% of its filled states, over all its element's atoms, and its marks are the means around their 10% and 90% points. Its count includes its share of the bonds, so a formally empty shell has one too.", "Energies are from the valence-band top, and states are counted down to −12 eV, or −17 for Ba 5p, Bi 6s and Bi 6p. A shell may have gaps between its marks, so its centre is a mean and needn't be a level. Weight in a distant band can pull a mark far out, and the centre too.", "The shares of the highest filled and the lowest empty state are means over any states that are degenerate with them. Those within 0.3 eV can differ, since a flatter band nearby can outweigh that state.", "The rest of the states lies in shells that aren't named, such as most elements' outer s, or in no orbital, as between the atoms. Most metals' empty p shells aren't projected on, so their neighbours' counts and shares take in part of that weight.", "The empty d shells of Ba and Ca are projected on for the shares, and not for the counts.", "The d shells of Ba and Ca are wide enough to take in part of the neighbours' states, so their weight in the filled states can be too high.", "These states are calculated without spin–orbit coupling, which would split Au 5d, Ba 5p and Bi 6p.", "The remaining notes are on the crystal's structure and ground state.", "Without spin–orbit coupling, the gap in r²SCAN+rVV10 of a compound of Pb, Bi or Po can be far wider than the real one, as it is in PbTe and Bi₂Te₃.", "With spin–orbit coupling a gap in r²SCAN+rVV10 is usually too narrow, so it needn't be nearer the real one than the gap without."], "structure": {"cell": {"a": 7.942}, "sites": [["Ba", "4a", 0, 0, 0], ["Ca", "4b", 0.5, 0.5, 0.5], ["Au", "4c", 0.25, 0.25, 0.25], ["Bi", "4d", 0.75, 0.75, 0.75]], "relaxed_in": "r²SCAN+rVV10", "starting_structure": "a calculated one from the Alexandria database"}, "values": {"filled_shells": {"Ba 5p": {"electrons_per_atom": 6.0, "centre_eV": -13.59, "lower_mark_eV": -13.7, "upper_mark_eV": -13.0}, "Au 5d": {"electrons_per_atom": 9.9, "centre_eV": -3.81, "lower_mark_eV": -4.0, "upper_mark_eV": -3.6}, "Bi 6s": {"electrons_per_atom": 1.8, "centre_eV": -10.12, "lower_mark_eV": -11.1, "upper_mark_eV": -9.4}, "Bi 6p": {"electrons_per_atom": 4.7, "centre_eV": -1.58, "lower_mark_eV": -3.7, "upper_mark_eV": -0.7}}, "shares_within_0.3_eV_of_the_valence_band_top_percent": {"Bi 6p": 49, "Ca 3d": 10, "Ba 5d": 9, "Au 5d": 3, "Bi 6s": 1, "the rest": 29}, "shares_within_0.3_eV_of_the_conduction_band_bottom_percent": {"Ba 5d": 43, "Ca 3d": 21, "Bi 6s": 8, "Bi 6p": 5, "Au 5d": 1, "the rest": 22}, "shares_of_the_highest_filled_state_percent": {"Bi 6p": 48, "Ca 3d": 7, "Ba 5d": 7, "Au 5d": 3, "Bi 6s": 1, "the rest": 34}, "shares_of_the_lowest_empty_state_percent": {"Ba 5d": 47, "Ca 3d": 22, "Bi 6s": 10, "Au 5d": 1, "the rest": 20}}, "ground_state": {"method": "r²SCAN+rVV10", "program": "our DFT code", "energy_above_hull_meV_per_atom": 84, "magnetic_order": "none"}, "notes_on_the_results": {"notes": ["The highest energy at which Ba 5p holds most of the states is −13.51 eV, and the next band begins 2.95 eV above that."]}, "run_times": {"this_property": ["Our DFT code, r²SCAN+rVV10 single point with density of states, 2 runs (4 atoms, 7×7×7 k-mesh, 12×12×12 k-mesh for the density of states): 20 to 21 s each on 4 vCPUs (AMD EPYC).", "Of these, the runs added for the analysis of the shells (methods run: r²SCAN+rVV10) used 84 vCPU-seconds.", "Of these, the runs added for the analysis of the band edges (methods run: r²SCAN+rVV10) used 80 vCPU-seconds.", "A calculation may also rest on runs that weren't added for it."]}}